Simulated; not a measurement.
{"formula": "TlTiSnCl6", "space_group": "C2/c", "property": "band gap", "method": {"name": "HSE06, without phonons or spin–orbit coupling, but for the values that name the coupling", "program": "dft", "known_error": "In our tests on 44 magnetic insulators of 3d metals, HSE06 missed the measured gap, mostly an edge of absorption, by 0.7 eV on average, and was usually too wide."}, "notes": ["The least direct gap is taken within one spin.", "HSE06's band edges were sought on its k-mesh, at points where the ground state's bands lie at or near their edges, and where its own levels pointed to a narrower gap. So a place that symmetry doesn't fix is usually taken from those bands, and is only rough.", "Excitations within a partly filled d shell can absorb light far below this gap.", "That is with the moments along c, and is only an estimate, since a magnet's band edges may be other states in the two methods.", "Coordinates of k are in the reciprocal axes of the conventional cell.", "The remaining notes are on the crystal's structure and ground state.", "r²SCAN+U+rVV10 can choose the wrong magnetic order, or give one to a crystal that really has none.", "A U can give moments to a compound with one d electron that really has none, as it does the metal SrVO₃, and VO₂, whose ions really pair.", "With a U, an order of the d orbitals can distort a crystal far more than it really does."], "caution": "The crystal's structure or ground state is in some doubt; see the notes after the results.", "structure": {"cell": {"a": 7.5, "b": 11.019, "c": 12.665, "beta": 92.72}, "sites": [["Tl", "4a", 0, 0, 0], ["Ti", "4e", 0, 0.338, 0.25], ["Sn", "4e", 0, 0.6916, 0.25], ["Cl", "8f", 0.1443, 0.4963, 0.8557], ["Cl", "8f", 0.179, 0.1899, 0.3564], ["Cl", "8f", 0.223, 0.3327, 0.1222]], "relaxed_in": "r²SCAN+U+rVV10 (U = 1.4 eV on Ti)", "starting_structure": "a calculated one from the Alexandria database"}, "values": {"band_gap_eV": 2.52, "gap_type": "indirect", "valence_top_at": "zone-boundary point k = (0, 1, 0)", "conduction_bottom_at": "near k = (0.35, 0.8, −0.2)", "least_direct_gap_eV": 2.59, "least_direct_gap_at": "near k = (0.2, 1, −0.17)", "band_gap_with_spin_orbit_eV": 2.51, "sizes_of_the_largest_moments_within_atomic_spheres_μB": {"Ti": 0.82}}, "ground_state": {"method": "r²SCAN+U+rVV10", "program": "dft", "energy_above_hull_meV_per_atom": 44, "band_gap_eV": 1.62, "band_gap_with_spin_orbit_eV": 1.61, "magnetic_order": "ferromagnetic", "kind_of_order_is_decided_in_this_method": false}, "notes_on_the_results": {"notes": ["Both edges belong to the majority spin.", "The gap with spin–orbit coupling is HSE06's, less the 0.01 eV that the coupling takes from the gap in r²SCAN+U+rVV10 on this structure.", "The remaining notes are on the crystal's structure and ground state.", "The crystal's relaxation moved far from the starting structure.", "The crystal's relaxation began in space group P-31c with 18 atoms in the primitive cell, and didn't keep that symmetry.", "The magnetic order is undecided, since the lowest states are too close to rank with confidence.", "The gap depends on the order: in r²SCAN+U+rVV10 and on the same k-points, another state, with opposed spins and no net moment, has a gap that is 0.15 eV wider."]}, "run_times": {"this_property": ["HSE06 single point with band energies (18 atoms, 18 k-points, bands at 6 k-points, spin-polarised): 80 s on 16 vCPUs (Intel Xeon)."]}}